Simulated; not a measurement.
{"formula": "Zn4TeSe3", "space_group": "R3m", "property": "point defect", "of": {"defect": "N on Te's site"}, "method": {"name": "r²SCAN+rVV10 supercell at one k-point, searched from several starting structures in PBEsol, corrected for its size, and set against HSE06's band edges", "program": "VASP 6.6.1, with our DFT code for the band edges and the permittivity, and pydefect 0.10.1 for the correction", "known_error": "Twenty-four acceptors' levels were 0.26 eV from measured ones on average, and mostly too deep; formation energies were 0.5 eV off for Schottky and Frenkel pairs, nearly all in halides, and a like calculation of neutral oxygen vacancies was 0.8 eV off."}, "notes": ["Charges from +1 to −1 were calculated, in a supercell of 56 atoms whose images lie 10.8 Å apart. There, at one mean-value k-point, away from Γ, VASP relaxed six defect structures with PBEsol, and then, with r²SCAN+rVV10, the best at each charge that the defect held. A relaxation stops, often at its first step in the second functional, once it is predicted to gain under 4 meV more in the first or 8 meV in the second, and that gain is counted. One that runs out of steps may have up to 50 meV left. The size correction (after Kumagai and Oba) uses a static permittivity of 9.6 to 9.8 by axis.", "N₂ is taken as no richer than at 1000 K and 1 bar, and all else is at 0 K.", "Only the nearest neighbours are listed, so longer bonds may be left out.", "The remaining notes are on the crystal's structure and ground state.", "Without spin–orbit coupling, a narrow gap in r²SCAN+rVV10 of a compound of Sb, Te, Hg or Tl can be too wide as well as too narrow.", "With spin–orbit coupling a gap in r²SCAN+rVV10 is usually too narrow, so it needn't be nearer the real one than the gap without."], "caution": "Some of these results are doubtful; see the notes after them.", "structure": {"cell": {"a": 4.07, "c": 39.843}, "sites": [["Zn", "3a", 0, 0, 0], ["Zn", "3a", 0, 0, 0.2418], ["Zn", "3a", 0, 0, 0.4943], ["Zn", "3a", 0, 0, 0.7469], ["Te", "3a", 0, 0, 0.3077], ["Se", "3a", 0, 0, 0.061], ["Se", "3a", 0, 0, 0.5557], ["Se", "3a", 0, 0, 0.8083]], "relaxed_in": "r²SCAN+rVV10", "starting_structure": "a calculated one from the Alexandria database"}, "values": {"host_band_gap_eV": 1.52, "stable_charges": [0, -1], "transition_levels": [{"charges": "0/-1", "above_valence_band_eV": 0.08, "below_conduction_band_eV": 1.44, "kind": "shallow acceptor"}], "formation_energy_with_fermi_level_at_valence_band_top_eV": {"0": 1.55, "-1": 1.63}, "formation_energy_with_fermi_level_in_mid_gap_eV": 0.87, "growth_for_these_energies": {"favours_the_defect": "most", "chemical_potentials_from_elements_at_0_K_eV": {"N": -1.03, "Te": -1.07}, "in_equilibrium_with": ["the phases into which the crystal would decompose, in its place", "N₂ gas at 1000 K and 1 bar", "elemental Zn", "solid ZnSe from the Materials Project"]}}, "ground_state": {"method": "r²SCAN+rVV10", "program": "our DFT code", "energy_above_hull_meV_per_atom": 23, "magnetic_order": "none"}, "notes_on_the_results": {"notes": ["Aligned by the mean electrostatic potential, HSE06's valence-band top lies 0.25 eV below r²SCAN+rVV10's, and its conduction-band bottom 0.26 eV above r²SCAN+rVV10's, whose gap is 1.00 eV with the supercell's settings. These values leave out spin–orbit coupling, which narrows the ground state's gap by 0.27 eV. Unless it is said below, a deep level stays put while those edges move, so its depth changes by that edge's shift.", "The level (0/−1) is shallow: no deeper state of its hole was found by a search that began in PBEsol, and a hydrogen-like model with a calculated band mass of 0.57 free-electron masses binds it by roughly 0.081 eV.", "At a charge of −1, it has 4 Zn at 1.95 to 1.98 Å, where Te had 4 Zn at 2.56 to 2.63 Å.", "These energies put the crystal 23 meV per atom above its competing phases of other formulas, which is within the functional's error, so it is taken as level with them, which narrows the chemical potentials' range or fixes them.", "With the Fermi level at the valence-band top, the formation energy is 2.74 eV at a charge of +1. By these runs that charge is never stable, and in a larger cell the defect may not keep it."]}, "run_times": {"this_property": ["Our DFT code, r²SCAN single point, 2 runs (8 atoms): 8 s (64 k-points) and 9 s (256 k-points) on 4 vCPUs.", "Our DFT code, r²SCAN single point with band energies, 3 runs (8 atoms): from 7 s (64 k-points, bands at 3 k-points) to 22 s (64 k-points, bands at 48 k-points) on 4 vCPUs, summing to 36 s.", "Our DFT code, HSE06 single point (8 atoms, 100 k-points): 50 s on 16 vCPUs (AMD EPYC).", "Our DFT code, r²SCAN DFPT Γ-point phonons, permittivity and Born charges with their ground state (8 atoms, 128 k-points, 432-point k-mesh for the density and further k-points of its own for the field's response): 63 s on 16 vCPUs (AMD EPYC).", "pydefect, finite-size charge corrections, 6 runs: 2 to 3 s each on 4 vCPUs (AMD EPYC), summing to 17 s.", "Its runs, timed or not, include those on the perfect crystal, and any on an element, but not those behind its hull of competing phases."]}}